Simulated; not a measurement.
{"formula": "BaLa2CrO5", "space_group": "Immm", "property": "relaxed structure and formation energy", "method": {"name": "r²SCAN+U (U = 1 eV on Cr)", "program": "dft", "known_error": "On oxides and halides with a U in our tests, it missed measured formation enthalpies by 0.03 eV per atom and volumes by 1% on average. Its competing phases and elements may have used any of our builds. Put on one zero, their energies agreed within 0.13 meV per atom in nine of ten, but about one magnetic run in fifty ended in another state."}, "notes": ["A learned potential took the relaxation's first steps, and DFT finished it. No distortion of lower symmetry was looked for, except any that an order of spins or orbitals brings, so the crystal may be unstable against one.", "The hull is built from a list of measured and predicted phases of these elements, in the same method. Most of those were relaxed by a learned potential and then loosely by DFT, which in a few left the potential's cell as it was.", "The energies of the metals with a U, and of O₂, F₂ and Cl₂, each have a shift that is fitted to measured formation enthalpies.", "A label such as O1 counts that element's sites, in the structure's order.", "The formation energy is relative to bcc Ba, double hcp La, Cr's fitted energy and O₂'s fitted energy.", "Our list of phases has no other structure of this formula, so none was compared.", "Its gap is called direct or indirect in the zone of the magnetic cell, which is twice as large as the crystal's primitive cell and folds its bands.", "In our tests on oxides, the gap in r²SCAN with a U missed measured ones by 0.5 eV on average, and was about as often too wide as too narrow.", "r²SCAN+U can choose the wrong magnetic order, or give one to a crystal that really has none."], "caution": "Some of these results are doubtful; see the notes after them.", "values": {"formation_energy_eV_per_atom": -3.116, "energy_above_hull_meV_per_atom": 112, "band_gap_eV": 0.21, "gap_is_direct": false, "least_direct_gap_eV": 0.23, "density_g_per_cm3": 6.35, "volume_Å3_per_atom": 15.89, "magnetic_order": "antiferromagnetic", "kind_of_order_is_decided_in_this_method": true, "net_moment_μB_per_formula_unit": 0.0, "dimensions_of_bonding": 3, "is_polar": false, "nearest_neighbours_Å": {"Cr–O": 1.93, "La–O": 2.4, "Ba–O": 3.03}, "neighbours": {"Ba": "10 O (2 at 3.03 and 8 at 3.05 Å)", "La": "7 O (2 at 2.40, 1 at 2.49 and 4 at 2.54 Å)", "Cr": "6 O (2 at 1.93 and 4 at 2.31 Å, the nearest two 180° apart) [CrO₆ octahedron, uneven bonds, angles 80 to 100°]", "O1": "2 Cr at 1.93 Å (180° apart), 2 La at 2.49 Å and 2 Ba at 3.03 Å", "O2": "1 Cr at 2.31 Å, 3 La (1 at 2.40 and 2 at 2.54 Å) and 2 Ba at 3.05 Å"}, "shortest_distances_of_other_pairs_Å": {"La–Cr": 3.15, "Ba–Cr": 3.6, "La–La": 3.77, "Ba–Ba": 3.87, "Cr–Cr": 3.87, "Ba–La": 3.92}, "lowest_mixture_of_other_formulas": [{"formula": "BaLa2O4", "space_group": "Pnma", "share_of_atoms": 0.518, "formation_energy_eV_per_atom": -3.517, "structure_is_from": "the Materials Project"}, {"formula": "BaLa2Cr2O7", "space_group": "I4/mmm", "share_of_atoms": 0.444, "formation_energy_eV_per_atom": -3.161, "structure_is_by_analogy": true}, {"formula": "Cr", "share_of_atoms": 0.037}], "energy_above_that_mixture_meV_per_atom": 112}, "structure": {"cell": {"a": 3.87, "b": 6.067, "c": 12.182}, "sites": [["Ba", "2a", 0, 0, 0], ["La", "4j", 0.5, 0, 0.2956], ["Cr", "2c", 0.5, 0.5, 0], ["O", "2d", 0.5, 0, 0.5], ["O", "8l", 0, 0.2446, 0.3545]], "relaxed_in": "r²SCAN+U (U = 1 eV on Cr)", "before_relaxation": {"source": "a guess, made by putting other elements into a structure that a learned potential had relaxed, and scaling its cell", "space_group": "Immm", "cell": {"a": 3.999, "b": 6.055, "c": 11.788}, "sites": [["Ba", "2a", 0, 0, 0], ["La", "4j", 0.5, 0, 0.2901], ["Cr", "2c", 0.5, 0.5, 0], ["O", "2d", 0.5, 0, 0.5], ["O", "8l", 0, 0.2335, 0.3645]]}}, "notes_on_the_results": {"notes": ["Through its 10 O, Ba shares faces with 2 Ba, 4 La and 4 Cr, edges with 4 La, and corners with 2 Ba and 8 La. Through its 7 O, La shares faces with 2 Ba and 2 Cr, edges with 2 Ba and 6 La, and corners with 4 Ba, 1 La and 2 Cr. Through its 6 O, Cr shares faces with 4 Ba and 4 La, and corners with 4 La and 2 Cr (Cr–O–Cr 180°).", "The lowest calculated mixture of competing phases rests on the fitted energy of Cr, with which that metal's compounds are usually off by 0.1 eV for each of its atoms, and seldom by over 0.3. Alloys and other metal-rich compounds of Cr are left out in r²SCAN+U, and one of them might lower the mixture.", "Occupations of the d shells' natural orbitals, out of 1 for each spin, with U = 1 eV on Cr: Cr, majority 0.98 × 2, 0.96, 0.95, 0.25 and minority 0.18, 0.10, 0.08 × 2, 0.04.", "The electrons with a U may settle in several states, and this is the lowest that a search found in this cell."]}, "run_times": {"relaxation_and_ground_state": ["The learned potential PET-OMat, first guess at the structure, which DFT may not use (9 atoms): 12 s on 4 vCPUs (Intel Xeon).", "r²SCAN+U single point, 9 runs: from 8 s (9 atoms, 128 k-points, light settings) to 40 s (18 atoms, 64 k-points, spin-polarised, light settings) on 4 vCPUs, summing to 2.7 min.", "r²SCAN+U single point, 4 runs (18 atoms, spin-polarised): from 8 s (64 k-points, light settings) to 13 s (135 k-points) on 16 vCPUs (AMD EPYC), summing to 42 s.", "r²SCAN+U search for the lowest filling of the orbitals, 2 runs (spin-polarised, light settings): 10 s (9 atoms, 16 k-points) and 15 s (18 atoms, 8 k-points) on 4 vCPUs (AMD EPYC).", "r²SCAN+U relaxation, 2 runs (spin-polarised): 13 s (18 atoms, 4×4×4 k-mesh, 4 steps) and 19 s (9 atoms, 300 k-points, 6 steps) on 16 vCPUs (AMD EPYC).", "r²SCAN+U single point with band energies, 2 runs (18 atoms, 135 k-points, spin-polarised): 16 s (bands at 20 k-points) and 62 s (bands at 152 k-points) on 16 vCPUs (AMD EPYC).", "Together these used 54 vCPU-minutes."]}}